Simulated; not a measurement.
{"title": "In dissolved in Ti₅Si₃", "series": ["Guests in Ti₅Si₃, between the sites", "Guests in Ti₅Si₃, on the Si site", "Guests in Ti₅Si₃, on the Ti site", "In in silicides, between the sites", "In in silicides, on a metal's site", "In in silicides, on a non-metal's site"], "method": "Plane-wave PAW DFT in our DFT code, in a neutral periodic cell of the ideal crystal, of fixed size, at 0 K, with no zero-point energy or spin–orbit coupling. The learned potential PET-OMat-S 1.0 proposed starting structures, and gives none of the values. r²SCAN relaxed them with quicker settings: a 2×2×2 k-mesh, a smearing of 0.2 eV, coarser grids, larger cores for a host's late metals, and plane waves that fade out around 390 eV. r²SCAN's energies are single points at those structures, on a 5×5×5 mesh (interpolated from a coarser one) with that cutoff at 390 eV and a search for lower electronic and magnetic states, and are extrapolated from a smearing of 0.1 eV to none. PBEsol, RPBE and optB86b-vdW gave single points on the coarse mesh, with spin only where r²SCAN has moments and with those structures stretched to each one's own lattice, and take r²SCAN's correction for the mesh.", "definitions": "A solution energy is that of putting one guest atom in the crystal, and is positive where that costs energy. The guest comes from body-centred tetragonal In. A removed host atom goes to a reservoir at either of two limits. Each is where the host meets that pure element (hexagonal close-packed Ti; diamond-cubic Si) or, if that comes first, where the other element's vacancies cost nothing. Each method has its own limits, which are named as in r²SCAN. These are outer bounds, which ignore antisites, the host's other compounds and any that the guest would form. A relaxation volume is by how much the defect would swell the crystal at a fixed shape (which the bulk modulus also assumes), from the cell's pressure. The strain energy is roughly what that swelling would take off the solution energy, and hasn't been taken off. A route's highest saddle includes the making of any vacancy, and so is its activation energy in equilibrium, along its easiest direction. Routes and sites that aren't listed aren't compared, and may be lower.", "known_errors": "These solution energies haven't been checked against measurements. Interstitials' barriers in compounds haven't been checked against measurements. In compounds, activation energies were on average 51% off the measured ones, and 9 of 10 were too high. That misses our mark for the values. In tests, a final mesh 1.6 times as dense moved 9 solution energies by 0.03 eV on average (0.9% of their size, and 0.06 eV at most). Cells of twice the size moved 15 solution energies by 0.05 eV on average (1.4% of their size, and 0.19 eV at most). VASP in our DFT code's place moved 9 solution energies by 0.01 eV on average (0.3% of their size, and 0.03 eV at most).", "doubts": ["Some of these results are doubtful; see the notes after them."], "host": {"name": "Ti₅Si₃", "structure": "Mn₅Si₃ type", "space_group": "P6_3/mcm (193)", "r²SCAN lattice constants, Å": [7.444, 7.444, 5.113], "r²SCAN bulk modulus, GPa": 148, "supercell": "144 sites, at least 12.89 Å from their images", "formation energy, eV per atom": {"r²SCAN": -0.81, "PBEsol": -0.84, "RPBE": -0.75, "optB86b-vdW": -0.78}, "r²SCAN chemical potentials, in eV from the pure elements'": {"Ti-rich": {"Ti": 0.0, "Si": -2.17}, "Si-rich": {"Ti": -1.3, "Si": 0.0}}}, "sites": {"on the Ti site": {"solution energy, eV": {"against pure Ti": {"r²SCAN": 1.9, "PBEsol": 1.79, "RPBE": 1.93, "optB86b-vdW": 1.84}, "Ti-rich": {"r²SCAN": 1.9, "PBEsol": 1.79, "RPBE": 1.93, "optB86b-vdW": 1.84}, "Si-rich": {"r²SCAN": 0.59, "PBEsol": 0.45, "RPBE": 0.73, "optB86b-vdW": 0.6}}, "agreement": "r²SCAN, PBEsol, RPBE and optB86b-vdW put its value against pure Ti from 1.79 to 1.93 eV, a spread of 7% of r²SCAN's value.", "in r²SCAN": {"guest's nearest atoms' distances, Å": {"Si": [2.65, 2.65, 2.98, 3.03, 3.03], "Ti": [3.05, 3.05, 3.14, 3.14, 3.14, 3.14, 3.24, 3.24, 3.24, 3.24]}, "guest's moment, μB": 0.0, "relaxation volume, Å³": 4.3, "those distances in the perfect crystal, Å": {"Si": [2.56, 2.56, 2.66, 2.77, 2.77], "Ti": [3.12, 3.12, 3.12, 3.12, 3.16, 3.16, 3.16, 3.16, 3.23, 3.23]}, "guest's distance from the site, Å": 0.23, "largest move of a host atom, Å": 0.18, "strain energy of the fixed cell, eV": 0.0, "atoms around the guest (x y z from it, Å)": "Si 2.22 1.45 0.00; Si -2.36 -1.20 0.00; Si 1.49 -2.58 0.00; Si 0.67 -1.15 -2.73; Si 0.67 -1.15 2.73; Ti 0.13 3.04 0.00; Ti -2.70 1.41 0.00; Ti 1.05 1.41 -2.60; Ti -1.74 -0.21 -2.60; Ti 1.05 1.41 2.60; Ti -1.74 -0.21 2.60; Ti 2.87 -0.76 -1.29; Ti 2.87 -0.76 1.29; Ti -0.78 -2.87 -1.29; Ti -0.78 -2.87 1.29", "each Wyckoff site's energy over the lowest, with the quicker settings, eV": [["4d", 0.96], ["6g", 0.0]]}}, "on the Si site": {"solution energy, eV": {"against pure Si": {"r²SCAN": 2.24, "PBEsol": 2.36, "RPBE": 2.35, "optB86b-vdW": 2.28}, "Ti-rich": {"r²SCAN": 0.07, "PBEsol": 0.12, "RPBE": 0.35, "optB86b-vdW": 0.21}, "Si-rich": {"r²SCAN": 2.24, "PBEsol": 2.36, "RPBE": 2.35, "optB86b-vdW": 2.28}}, "agreement": "r²SCAN, PBEsol, RPBE and optB86b-vdW put its value against pure Si from 2.24 to 2.36 eV, a spread of 5% of r²SCAN's value.", "in r²SCAN": {"guest's nearest atoms' distances, Å": {"Ti": [2.67, 2.67, 2.72, 2.72, 2.72, 2.72, 2.79, 2.88, 2.88], "Si": [2.99, 2.99]}, "guest's moment, μB": 0.0, "relaxation volume, Å³": 9.9, "those distances in the perfect crystal, Å": {"Ti": [2.56, 2.56, 2.63, 2.63, 2.63, 2.63, 2.66, 2.77, 2.77], "Si": [3.02, 3.02]}, "guest's distance from the site, Å": 0.01, "largest move of a host atom, Å": 0.13, "strain energy of the fixed cell, eV": 0.02, "atoms around the guest (x y z from it, Å)": "Ti -0.43 -2.63 0.00; Ti 2.50 -0.95 0.00; Ti 1.52 1.84 1.31; Ti -2.35 -0.40 1.31; Ti 1.52 1.84 -1.31; Ti -2.35 -0.40 -1.31; Ti -1.39 2.41 0.00; Ti 0.55 -0.95 -2.66; Ti 0.55 -0.95 2.66; Si -0.80 1.38 -2.53; Si -0.80 1.38 2.53"}}, "added, as an interstitial": {"solution energy, eV": {"r²SCAN": 1.79, "PBEsol": 1.64, "RPBE": 1.87, "optB86b-vdW": 1.65}, "agreement": "r²SCAN, PBEsol, RPBE and optB86b-vdW put it from 1.64 to 1.87 eV, a spread of 13% of r²SCAN's value.", "in r²SCAN": {"form": "The guest is on a site of Si, 0.04 Å from its centre. An atom of Si (3.1 Å from the guest) lies off the sites, 2.42 Å from an atom of Ti.", "guest's nearest atoms' distances, Å": {"Ti": [2.7, 2.7, 2.73, 2.73, 2.73, 2.73, 2.8, 2.9, 2.94], "Si": [2.99, 3.04, 3.08]}, "guest's moment, μB": 0.0, "relaxation volume, Å³": 22.3, "atoms around the guest (x y z from it, Å)": "Ti 1.99 1.81 0.15; Ti 2.00 -1.81 0.15; Ti -0.88 -2.25 -1.28; Ti -0.88 2.25 -1.28; Ti -0.85 -2.23 1.34; Ti -0.85 2.23 1.34; Ti -2.80 0.00 0.04; Ti 1.06 0.00 2.70; Ti 0.96 0.00 -2.77; Si -1.66 0.00 -2.49; Si -1.63 0.00 2.56; Si 2.82 0.00 -1.23", "strain energy of the fixed cell, eV": 0.1}}}, "compared": {"Ti-rich": {"lowest of these sites": {"r²SCAN": "Si site", "PBEsol": "Si site", "RPBE": "Si site", "optB86b-vdW": "Si site"}, "each route's highest saddle over the guest on its lowest site, eV": {"as an interstitial": {"r²SCAN": 4.05, "PBEsol": 3.78, "RPBE": 3.81, "optB86b-vdW": 3.68}, "by Ti vacancies": {"r²SCAN": 7.16, "PBEsol": 7.08, "RPBE": 6.47, "optB86b-vdW": 6.81}}, "lowest of these routes": {"r²SCAN": "as an interstitial", "PBEsol": "as an interstitial", "RPBE": "as an interstitial", "optB86b-vdW": "as an interstitial"}}, "Si-rich": {"lowest of these sites": {"r²SCAN": "Ti site", "PBEsol": "Ti site", "RPBE": "Ti site", "optB86b-vdW": "Ti site"}, "each route's highest saddle over the guest on its lowest site, eV": {"as an interstitial": {"r²SCAN": 3.52, "PBEsol": 3.45, "RPBE": 3.43, "optB86b-vdW": 3.29}, "by Ti vacancies": {"r²SCAN": 4.03, "PBEsol": 4.07, "RPBE": 3.69, "optB86b-vdW": 3.93}}, "lowest of these routes": {"r²SCAN": "as an interstitial", "PBEsol": "as an interstitial", "RPBE": "as an interstitial", "optB86b-vdW": "as an interstitial"}}}, "notes_on_the_results": {"doubts": ["The route as an interstitial has doubts, which its own record lists.", "The route by Ti vacancies has doubts, which its own record lists."]}, "run_times": ["r²SCAN relaxation of the perfect supercell, in our DFT code (144 atoms): 132 s on 16 vCPUs (AMD EPYC).", "r²SCAN single points at the full cutoff, on the fine mesh with a search for lower electronic states, and on the coarse mesh, in our DFT code, 8 runs (144 to 145 atoms): 1,082 to 7,292 s each on 32 vCPUs (AMD EPYC, Intel Xeon).", "single points in PBEsol, RPBE, optB86b-vdW, in our DFT code, 4 runs (144 to 145 atoms): 230 to 13,475 s each on 8 vCPUs (AMD EPYC, Intel Xeon).", "relaxations of a reference crystal or molecule in each functional, in our DFT code, 8 runs (2 to 16 atoms): 5 to 34 s each on 8 vCPUs (AMD EPYC).", "a search for single sites' forms with the learned potential PET-OMat-S 1.0, which only proposes structures, 2 runs (144 atoms): 39 to 110 s each on 4 vCPUs (AMD EPYC).", "r²SCAN relaxations of one site, in our DFT code, 2 runs (144 atoms): 330 to 614 s each on 8 vCPUs (Intel Xeon).", "a search for forms and paths with the learned potential PET-OMat-S 1.0, which only proposes structures, 2 runs (145 atoms): 910 to 1,888 s each on 8 vCPUs (AMD EPYC).", "a stretch of the search for the lowest path, which is many r²SCAN relaxations and elastic bands, in our DFT code, 4 runs (145 atoms): 78 to 3,859 s each on 16 vCPUs (Intel Xeon)."]}